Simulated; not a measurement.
{"formula": "MgInMoO4", "space_group": "Imma", "property": "orbital make-up of the electronic states", "method": {"name": "r²SCAN+U (U = 2.7 eV on Mo), with Löwdin's projections of the states", "program": "our DFT code", "known_error": "In our tests on eleven compounds of Cr to Ni, VASP's U, which acts on other orbitals than our DFT code's, gave the d states 1 to 9 points more of the valence edge, in one made the lowest empty state another band's, and moved the d states' centre up by up to 0.4 eV and the anion's p down by up to 0.6 in the five where those were compared, while another choice of orbitals often changes a share by 10 to 60% of itself."}, "notes": ["Our DFT code projects the states on free atoms' orbitals, made orthogonal by Löwdin's method, and our own script averages over energy, so counts and shares are approximate.", "A shell's centre is the mean energy of the middle 80% of its filled states, over all its element's atoms, and its marks are the means around their 10% and 90% points. Its count includes its share of the bonds, so a formally empty shell has one too.", "What a shell has below the lowest energy that is counted, as in the 2s bands of N, O and F, is left out, so its count can be short.", "Energies are from the valence-band top, and states are counted down to −12 eV, or −17 for In 5s. A shell may have gaps between its marks, so its centre is a mean and needn't be a level. Weight in a distant band can pull a mark far out, and the centre too.", "The U lowers the filled states of the shell that it acts on and raises the empty ones, so these figures depend on its size.", "The shares of the highest filled and the lowest empty state are means over any states that are degenerate with them. Those within 0.3 eV can differ, since a flatter band nearby can outweigh that state.", "These states are calculated without spin–orbit coupling, which would split In 5p.", "The remaining notes are on the crystal's structure and ground state.", "The gap in r²SCAN+U may be too narrow, but a U on Mo or W can also open a gap in a crystal that is really a metal.", "r²SCAN+U can choose the wrong magnetic order, or give one to a crystal that really has none."], "caution": "Some of these results are doubtful; see the notes after them.", "structure": {"cell": {"a": 6.344, "b": 6.128, "c": 8.976}, "sites": [["Mg", "4e", 0, 0.25, 0.6245], ["In", "4c", 0.25, 0.25, 0.25], ["Mo", "4a", 0, 0, 0], ["O", "8h", 0, 0.0089, 0.2393], ["O", "8i", 0.2397, 0.25, 0.0063]], "relaxed_in": "r²SCAN+U (U = 2.7 eV on Mo)", "starting_structure": "a calculated one from the Alexandria database"}, "values": {"filled_shells": {"In 5s": {"electrons_per_atom": 0.5, "centre_eV": -5.76, "lower_mark_eV": -6.7, "upper_mark_eV": -2.1}, "In 5p": {"electrons_per_atom": 0.7, "centre_eV": -4.4, "lower_mark_eV": -5.6, "upper_mark_eV": -2.6}, "Mo 4d": {"electrons_per_atom": 4.1, "centre_eV": -2.42, "lower_mark_eV": -5.8, "upper_mark_eV": -0.1}, "O 2p": {"electrons_per_atom": 5.1, "centre_eV": -3.38, "lower_mark_eV": -5.4, "upper_mark_eV": -1.7}}, "shares_within_0.3_eV_of_the_valence_band_top_percent": {"Mo 4d": 60, "O 2p": 36, "In 5s": 1, "In 5p": 1, "the rest": 2}, "shares_within_0.3_eV_of_the_conduction_band_bottom_percent": {"In 5s": 24, "O 2p": 10, "Mo 4d": 2, "In 5p": 1, "the rest": 63}, "shares_of_the_highest_filled_state_percent": {"Mo 4d": 58, "O 2p": 39, "In 5p": 1, "the rest": 3}, "shares_of_the_lowest_empty_state_percent": {"In 5s": 24, "O 2p": 8, "Mo 4d": 2, "the rest": 67}}, "ground_state": {"method": "r²SCAN+U", "program": "our DFT code", "energy_above_hull_meV_per_atom": 28, "magnetic_order": "antiferromagnetic"}, "notes_on_the_results": {"notes": ["The rest of the states lies in shells that aren't named, such as most elements' outer s, or in no orbital, as between the atoms. At the conduction-band bottom it is so large that the named shells are a poor description. Most metals' empty p shells aren't projected on, so their neighbours' counts and shares take in part of that weight.", "The remaining notes are on the crystal's structure and ground state.", "A U works against bonds between atoms of Mo or W, and favours moments in their place. In this crystal, atoms of Mo or W have moments, and their polyhedra share edges or faces. Not all such neighbours really bond. But if these do, their moments, their couplings and the gap may be false, and a form with shorter bonds may be more stable. An oxide may also seem much more stable than it is: of 36 with such moments, the U lowered the energy above the hull in 28, and by over 100 meV per atom in 11."]}, "run_times": {"this_property": ["Our DFT code, r²SCAN+U single point with density of states (28 atoms, 5×5×5 k-mesh, 11×11×11 k-mesh for the density of states, spin-polarised): 3.9 min on 16 vCPUs (AMD EPYC)."]}}